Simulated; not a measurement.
{"formula": "FeV2Se4", "space_group": "Cm", "property": "phonon spectrum", "method": {"name": "harmonic phonons by finite displacements in r²SCAN", "program": "The DFT code for the forces and phonopy 4.13 for the interpolation, with our own scripts for the force constants and sums", "known_error": "In our tests of r²SCAN on magnetic insulators, mostly with a U, the highest optical frequency at Γ, without any longitudinal shift, was typically 1% from the measured one and at worst 35% (17 crystals), and the entropy, which lacks the spins' part, up to 22% too low (4)."}, "notes": ["The force constants are from frozen waves at 6 distinct wavevectors, on a superlattice that is at least 7 Å across.", "On a superlattice under 10 Å across the displacements may be off by 5% or more, since it has few of the long waves on which they rest.", "The sums over the modes are given whether or not the crystal survives to each temperature, and leave out anharmonicity, thermal expansion and the spins' part.", "The forces are those of its calculated ferrimagnetic order at 0 K.", "An instability between the calculated wavevectors could be missed, as could a weak one to a uniform strain.", "The Debye temperature is that of a Debye spectrum with the same mean frequency, and can lie far from the usual one, which rests on the sound waves.", "The dispersion's lines are in the reciprocal axes of the conventional cell, and run from Γ up to the wave that doubles the primitive cell. A point with * is interpolated, which is least sure for the lowest branches, and can make a real mode imaginary. On a superlattice under 10 Å across, a low mode with * can be off by half or more, as one was in our test of HfVGe. Without the LO–TO splitting, its longitudinal modes may be too low at ζ = 0, and any interpolated point is less sure.", "Wavevectors q are in the reciprocal axes of the conventional cell.", "The remaining notes are on the crystal's structure and ground state.", "r²SCAN's large moments can open a gap in a chalcogenide or pnictide of Fe, Co or Ni that is really a metal, as FeSe is, though a real gap may also be over twice as wide.", "r²SCAN can choose the wrong magnetic order, or give one to a crystal that really has none."], "caution": "Some of these results are doubtful; see the notes after them.", "structure": {"cell": {"a": 13.192, "b": 3.611, "c": 6.336, "beta": 116.96}, "sites": [["Fe", "2a", 0, 0, 0], ["V", "2a", 0.2584, 0, 0.3253], ["V", "2a", 0.516, 0, 0.6212], ["Se", "2a", 0.1473, 0, 0.8687], ["Se", "2a", 0.3701, 0, 0.7665], ["Se", "2a", 0.6212, 0, 0.3417], ["Se", "2a", 0.8952, 0, 0.3003]], "relaxed_in": "r²SCAN", "starting_structure": "a calculated one from the Materials Project"}, "values": {"has_imaginary_modes": false, "highest_frequency_cm-1": 292, "optical_frequencies_at_gamma_cm-1": [73, 98, 114, 120, 141, 151, 157, 169, 183, 189, 189, 202, 225, 229, 234, 239, 256, 288], "frequencies_at_zone_boundary_cm-1": {"q = (1, 0, 0)": [52, 69, 82, 87, 98, 105, 120, 138, 141, 144, 151, 191, 197, 200, 202, 214, 227, 231, 257, 260, 292], "q = (1, 0, 1/2)": [55, 60, 74, 84, 100, 105, 117, 134, 146, 157, 162, 176, 193, 196, 202, 226, 232, 234, 239, 262, 281], "q = (0, 0, 1/2)": [57, 61, 71, 75, 100, 102, 118, 126, 151, 154, 171, 187, 192, 197, 201, 211, 223, 230, 253, 266, 281], "q = (1/2, 1/2, 0)": [79, 82, 100, 103, 117, 132, 139, 148, 152, 160, 166, 184, 190, 195, 204, 210, 222, 228, 246, 262, 268], "q = (1/2, 1/2, 1/2)": [83, 88, 97, 109, 114, 122, 140, 148, 154, 158, 160, 186, 194, 195, 202, 214, 217, 228, 247, 267, 276]}, "dispersion_cm-1": {"(ζ, 0, 0)": {"ζ = 0": [0, 0, 0, 73, 98, 114, 120, 141, 151, 157, 169, 183, 189, 189, 202, 225, 229, 234, 239, 256, 288], "ζ = 1/4*": [20, 20, 35, 74, 98, 113, 121, 139, 150, 152, 173, 180, 191, 192, 202, 225, 226, 234, 243, 256, 289], "ζ = 1/2*": [38, 41, 66, 76, 97, 110, 123, 135, 146, 148, 169, 186, 193, 195, 202, 220, 227, 233, 250, 257, 291], "ζ = 3/4*": [49, 58, 81, 86, 97, 104, 121, 137, 143, 144, 159, 191, 196, 198, 202, 216, 227, 232, 256, 258, 292], "ζ = 1": [52, 69, 82, 87, 98, 105, 120, 138, 141, 144, 151, 191, 197, 200, 202, 214, 227, 231, 257, 260, 292]}, "(0, ζ, 0)": {"ζ = 0": [0, 0, 0, 73, 98, 114, 120, 141, 151, 157, 169, 183, 189, 189, 202, 225, 229, 234, 239, 256, 288], "ζ = 1/4*": [52, 64, 90, 104, 115, 121, 132, 138, 146, 155, 162, 168, 178, 205, 209, 217, 226, 230, 248, 254, 276], "ζ = 1/2*": [75, 83, 101, 104, 122, 126, 139, 145, 153, 159, 172, 180, 193, 194, 205, 211, 218, 229, 246, 262, 268], "ζ = 3/4*": [72, 78, 85, 95, 115, 126, 127, 138, 150, 156, 170, 186, 194, 198, 205, 216, 221, 232, 245, 256, 280], "ζ = 1": [52, 69, 82, 87, 98, 105, 120, 138, 141, 144, 151, 191, 197, 200, 202, 214, 227, 231, 257, 260, 292]}, "(0, 0, ζ)": {"ζ = 0": [0, 0, 0, 73, 98, 114, 120, 141, 151, 157, 169, 183, 189, 189, 202, 225, 229, 234, 239, 256, 288], "ζ = 1/8*": [19, 20, 36, 73, 96, 113, 119, 141, 151, 151, 173, 184, 190, 191, 202, 224, 226, 233, 242, 257, 288], "ζ = 1/4*": [37, 38, 69, 72, 90, 110, 115, 137, 149, 151, 174, 187, 190, 197, 201, 216, 225, 232, 247, 261, 285], "ζ = 3/8*": [52, 53, 71, 80, 96, 105, 112, 131, 151, 152, 172, 187, 191, 199, 201, 211, 224, 230, 251, 264, 283], "ζ = 1/2": [57, 61, 71, 75, 100, 102, 118, 126, 151, 154, 171, 187, 192, 197, 201, 211, 223, 230, 253, 266, 281]}}, "density_of_states": {"bin_width_cm-1": 20, "percent_of_modes": [0, 0, 2, 6, 10, 9, 9, 12, 7, 10, 11, 10, 7, 5, 2]}, "mean_frequency_cm-1": 167, "mean_frequency_by_element_cm-1": {"Fe": 156, "V": 195, "Se": 156}, "debye_temperature_of_the_mean_frequency_K": 321, "widest_gap_cm-1": 0, "zero_point_energy_meV_per_atom": 31.1, "vibrational_free_energy_meV_per_atom": {"50 K": 31, "100 K": 27, "200 K": 9, "298 K": -20, "600 K": -153, "1000 K": -388}, "vibrational_entropy_J_per_K_mol_atoms": {"50 K": 2.9, "100 K": 10.7, "200 K": 24.0, "298 K": 33.1, "600 K": 49.9, "1000 K": 62.6}, "isochoric_heat_capacity_J_per_K_mol_atoms": {"50 K": 6.7, "100 K": 15.7, "200 K": 21.9, "298 K": 23.5, "600 K": 24.6, "1000 K": 24.8}, "isochoric_specific_heat_at_298_K_J_per_g_K": 0.347, "mean_on_site_force_constant_N_per_m": {"Fe": 94, "V": 126, "Se": 128}, "rms_displacement_along_one_axis_at_298_K_Å": {"Fe": 0.104, "V": 0.085, "Se": 0.083}, "rms_displacement_along_one_axis_at_0_K_Å": {"Fe": 0.049, "V": 0.045, "Se": 0.04}, "rms_displacement_by_axis_at_298_K_Å": {"Fe": {"a": 0.101, "b": 0.107, "c": 0.106}, "V": {"a": 0.082, "b": 0.089, "c": 0.087}, "Se": {"a": 0.085, "b": 0.083, "c": 0.081}}}, "ground_state": {"method": "r²SCAN", "program": "dft", "energy_above_hull_meV_per_atom": 25, "magnetic_order": "ferrimagnetic"}, "notes_on_the_results": {"notes": ["With so small a gap the electrons are smeared by 0.15 eV, as a metal's are, which can put some of them across it.", "The band gap in r²SCAN is too small for Born charges, so the LO–TO splitting is left out near Γ, and the top of each band of modes may be too low. So may the highest frequency, and any gap between the bands may be too wide or not be real.", "The zone's boundary is listed only where a wave doubles the cell. The softest mode there has 55% of its kinetic energy on Se and 41% on Fe, and moves the atoms mostly along b. Fe moves furthest.", "The spectrum has no gap wider than 6 cm⁻¹."]}, "run_times": {"this_property": ["r²SCAN single point, 113 runs (spin-polarised): from 39 s (7 atoms, 768 k-points) to 2.7 min (14 atoms, 384 k-points) on 16 vCPUs (AMD EPYC), summing to 3.1 h.", "phonopy, phonon spectrum and thermal properties from given force constants (7 atoms): 2 s on 4 vCPUs (AMD EPYC).", "phonopy, phonon density of states from given force constants (7 atoms): 2 s on 4 vCPUs (AMD EPYC).", "phonopy, phonon dispersion from given force constants (7 atoms): 2 s on 4 vCPUs (AMD EPYC).", "Together these used 49 vCPU-hours."]}}